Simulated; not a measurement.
{"formula": "ZrTiCr2Fe2", "space_group": "Cm", "property": "magnetic ground state among collinear orders", "method": {"name": "r²SCAN", "program": "dft", "known_error": "On metals of V to Ni other than oxides and halides in our tests, it told rightly whether a magnet has a net moment or is an antiferromagnet in 82 of 96, made strong magnets' net moments 14% too large on average, and gave moments to 13 of 22 that have no magnetic order. Its competing phases and elements may have used any of our builds. Put on one zero, their energies agreed within 0.13 meV per atom in nine of ten, but about one magnetic run in fifty ended in another state."}, "notes": ["The moments are spins alone, and a site's is that within a sphere whose radius is about 0.4 of its atom's shortest bond.", "A label such as Zr1 counts that element's sites, in the structure's order.", "r²SCAN puts the magnetic metals Cr, Fe and Co too low in energy beside many of their compounds, so one that has been made can seem unstable, most of all where that element is among its competing phases.", "Plain r²SCAN's moments in the antiferromagnetic metals that we tested were about right where the measured ones are large, but 1 to 2 μB too high where those are about 2 μB or less. Plain r²SCAN also gives moments, small or large, to many metals that have no magnetic order."], "caution": "Some of these results are doubtful; see the notes after them.", "structure": {"cell": {"a": 8.68, "b": 4.983, "c": 7.918, "beta": 89.41}, "sites": [["Zr", "2a", 0, 0, 0], ["Zr", "2a", 0.3344, 0, 0.8672], ["Ti", "2a", -0.0015, 0, 0.3773], ["Ti", "2a", 0.3318, 0, 0.4882], ["Cr", "2a", 0.6668, 0, 0.9225], ["Cr", "2a", 0.6647, 0, 0.4384], ["Cr", "4b", 0.0807, 0.2406, 0.6671], ["Fe", "2a", 0.497, 0, 0.1917], ["Fe", "2a", 0.8346, 0, 0.6701], ["Fe", "4b", 0.2495, 0.247, 0.1916]], "relaxed_in": "r²SCAN", "starting_structure": "a calculated one from the Alexandria database"}, "values": {"magnetic_order": "antiferromagnetic", "kind_of_order_is_decided_in_this_method": true, "net_moment_μB_per_formula_unit": 0.0, "site_moments_μB": {"Zr1": [0.31, -0.31], "Zr2": [0.11, -0.11], "Ti1": [0.66, -0.66], "Ti2": [0.57, -0.57], "Cr1": [1.87, -1.87], "Cr2": [1.27, -1.27], "Cr3": [1.39, -1.39], "Fe1": [2.38, -2.38], "Fe2": [2.1, -2.1], "Fe3": [2.38, -2.38]}, "list_of_orders": [{"order": "the ground state's order (spins opposed in all of the Cr2–Cr3 pairs at 2.33 Å, all of the Cr2–Fe2 pairs at 2.37 Å, none of the Cr3–Cr3 pairs at 2.40 Å, all of the Cr2–Fe3 pairs at 2.43 Å, all of the Cr1–Fe2 pairs at 2.46 Å and none of the Cr1–Fe1 pairs at 2.58 Å)", "energy_meV_per_magnetic_atom": -31}, {"order": "spins opposed in all of the Cr2–Cr3 pairs at 2.33 Å, all of the Cr2–Fe2 pairs at 2.37 Å, none of the Cr3–Cr3 pairs at 2.40 Å, all of the Cr2–Fe3 pairs at 2.43 Å, all of the Cr1–Fe2 pairs at 2.46 Å and all of the Cr1–Fe1 pairs at 2.58 Å", "energy_meV_per_magnetic_atom": -15.7}, {"order": "spins opposed in half of the Cr2–Cr3 pairs at 2.33 Å, none of the Cr2–Fe2 pairs at 2.37 Å, all of the Cr3–Cr3 pairs at 2.40 Å, all of the Cr2–Fe3 pairs at 2.43 Å, all of the Cr1–Fe2 pairs at 2.46 Å and none of the Cr1–Fe1 pairs at 2.58 Å", "energy_meV_per_magnetic_atom": -2.4}, {"order": "spins opposed in all of the Cr2–Cr3 pairs at 2.33 Å, all of the Cr2–Fe2 pairs at 2.37 Å, none of the Cr3–Cr3 pairs at 2.40 Å, all of the Cr2–Fe3 pairs at 2.43 Å, none of the Cr1–Fe2 pairs at 2.46 Å and none of the Cr1–Fe1 pairs at 2.58 Å (0.7 to 1.1 μB on Cr)", "energy_meV_per_magnetic_atom": 0}]}, "ground_state": {"method": "r²SCAN", "program": "dft", "energy_above_hull_meV_per_atom": 147}, "notes_on_the_results": {"notes": ["By their coarse meshes of k-points, the list's energies can be several meV off.", "Spins are opposed in all of the Cr2–Cr3 pairs at 2.33 Å and in all of the Cr2–Fe2 pairs at 2.37 Å.", "This is the lowest state found from 68 collinear starts. The list's distances and energies, per Cr or Fe atom, are from rougher runs with fewer k-points, on one structure close to the final one. With the two compared states relaxed and with the full k-points, this state lies 19.6 meV per Cr or Fe atom below the state whose large Cr and Fe spins are parallel. The list leaves out further states, from +4.9 up.", "In the relaxed state with parallel spins, an ion's moment is under half of its size here, so that difference isn't a coupling of the spins."]}}